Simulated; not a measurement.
{"formula": "Ga4Sb3As", "space_group": "I-42m", "property": "Pockels effect", "method": {"name": "r²SCAN perturbation theory for χ⁽²⁾, the Raman tensors and the Born charges, and r²SCAN+rVV10 finite displacements for the vibrations at Γ, in a clamped cell at 0 K and at low optical frequency", "program": "The DFT code, with our own scripts for combining those by Veithen, Gonze and Ghosez's formula", "known_error": "The error of these figures isn't known, since our tests against measurement counted no such run."}, "notes": ["If spin–orbit coupling, which this response leaves out, makes the real gap narrower than r²SCAN's is without it, the electrons' response is probably larger, and if it closes or inverts the gap these values don't hold.", "The remaining notes are on the crystal's structure and ground state.", "Without spin–orbit coupling, a narrow gap in r²SCAN+rVV10 of a compound of Sb, Te, Hg or Tl can be too wide as well as too narrow.", "With spin–orbit coupling a gap in r²SCAN+rVV10 is usually too narrow, so it needn't be nearer the real one than the gap without."], "caution": "Some of these results are doubtful; see the notes after them.", "structure": {"cell": {"a": 5.991, "c": 11.97}, "sites": [["Ga", "8i", 0.2371, 0.2371, 0.3794], ["Sb", "2a", 0, 0, 0], ["Sb", "4d", 0, 0.5, 0.25], ["As", "2b", 0, 0, 0.5]], "relaxed_in": "r²SCAN+rVV10", "starting_structure": "a calculated one from the Open Quantum Materials Database"}, "values": {"largest_r_pm_per_V": null, "largest_n3r_pm_per_V": null, "largest_n3r_over_the_permittivity_along_the_field_pm_per_V": null}, "ground_state": {"method": "r²SCAN+rVV10", "program": "dft", "energy_above_hull_meV_per_atom": 15, "magnetic_order": "none"}, "notes_on_the_results": {"notes": ["This run failed a check, so its figures are only in these notes, as calculated, and aren't given as values. In r²SCAN+rVV10 the least direct gap is only 0.51 eV, under our limit of 0.7 eV, below which a response of third order depends strongly on the gap, and may not be converged.", "The electrons' response keeps r²SCAN's own gap, which is about 0.5 eV on its k-mesh, though a mesh can miss the band edges. The cell is clamped, as above its acoustic resonances, so the part that a piezoelectric strain adds is left out.", "r in pm/V, with its electrons' and its ions' parts in brackets, and x, y and z along a, b and c: r₄₁ = −4.13 (−5.35, +1.22), r₆₃ = −4.09 (−5.38, +1.29), and symmetry gives the rest.", "The largest coefficient for any polarisation of the light and direction of the field is 4.75 pm/V, for light polarised at θ = 54° from z and φ = 45° from x, and a field at θ = 55° from z and φ = 45° from x. The clamped permittivity along that field is 15.9.", "Of that coefficient, taken as positive, the electrons give +6.19 pm/V and the ions −1.43. The ions' largest parts come from the vibrations at 246 cm⁻¹ (−0.60 pm/V, with its kinetic energy 48% on Ga and 44% on As), 225 cm⁻¹ (−0.35 pm/V, with 58% on Ga and 38% on Sb) and 247 cm⁻¹ (−0.33 pm/V, with 50% on Ga and 44% on As).", "The electrons' refractive index n at low frequency is 3.810 for light polarised across c and 3.821 along it. A field E changes the refractive index n by −n³rE/2.", "The product n³r reaches 264 pm/V, for about the same light and field as r.", "The ratio of n³r to the clamped permittivity along the field reaches 16.6 pm/V, for about the same light and field as r."]}, "run_times": {"this_property": ["r²SCAN DFPT Raman tensors and χ⁽²⁾ with their ground state (8 atoms, 4×4×4 k-mesh, 9×9×9 k-mesh for the density and further k-points of its own for the field's response): 21 min on 16 vCPUs (AMD EPYC).", "r²SCAN+rVV10 finite-difference Γ-point phonons with their ground state (8 atoms, 200 k-points): 71 s on 16 vCPUs (Intel Xeon).", "r²SCAN DFPT permittivity and Born charges with their ground state (8 atoms, 200 k-points, further k-points of its own for the field's response): 71 s on 16 vCPUs (AMD EPYC).", "Together these used 6.1 vCPU-hours."]}}